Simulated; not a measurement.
{"formula": "NbMn3B2", "space_group": "P6/mmm", "property": "relaxed structure and formation energy", "method": {"name": "r²SCAN", "program": "dft", "known_error": "On magnetic metals in our tests, it missed measured formation enthalpies by 0.08 eV per atom and volumes by 2% on average. Its competing phases and elements may have used any of our builds. Put on one zero, their energies agreed within 0.13 meV per atom in nine of ten, but about one magnetic run in fifty ended in another state."}, "notes": ["A learned potential took the relaxation's first steps, and DFT finished it. No distortion of lower symmetry was looked for, except any that an order of spins or orbitals brings, so the crystal may be unstable against one.", "The hull is built from a list of measured and predicted phases of these elements, in the same method. Most of those were relaxed by a learned potential and then loosely by DFT, which in a few left the potential's cell as it was.", "In our tests the cohesive energies of 22 transition metals missed by 0.4 eV per atom on average, and a compound carries its elements' errors in proportion.", "The states at the Fermi level are averaged over about 0.1 eV.", "The formation energy is relative to bcc Nb, antiferromagnetic δ-Mn (lower in r²SCAN than its usual form) and α-rhombohedral B.", "Our list of phases has no other structure of this formula, so none was compared.", "r²SCAN can give a metal moments that are too large, or that the real one lacks, and can choose the wrong order."], "caution": "Some of these results are doubtful; see the notes after them.", "structure": {"cell": {"a": 4.918, "c": 3.078}, "sites": [["Nb", "1a", 0, 0, 0], ["Mn", "3g", 0.5, 0, 0.5], ["B", "2c", "1/3", "2/3", 0]], "relaxed_in": "r²SCAN", "before_relaxation": {"source": "a guess, made by putting other elements into a known structure and scaling its cell", "space_group": "P6/mmm", "cell": {"a": 4.947, "c": 2.997}, "sites": [["Nb", "1a", 0, 0, 0], ["Mn", "3g", 0.5, 0, 0.5], ["B", "2c", "1/3", "2/3", 0]]}}, "values": {"formation_energy_eV_per_atom": -0.223, "energy_above_hull_meV_per_atom": 217, "cohesive_energy_eV_per_atom": 4.97, "band_gap_eV": 0.0, "states_at_fermi_level_per_eV_per_atom": 0.52, "unenhanced_sommerfeld_coefficient_mJ_per_K2_per_mol_of_atoms": 1.22, "density_g_per_cm3": 7.19, "volume_Å3_per_atom": 10.75, "magnetic_order": "ferromagnetic", "kind_of_order_is_decided_in_this_method": false, "net_moment_μB_per_formula_unit": 5.54, "dimensions_of_bonding": 3, "is_polar": false, "nearest_neighbours_Å": {"Mn–B": 2.09, "Nb–B": 2.84}, "neighbours": {"Nb": "6 B at 2.84 Å, 12 Mn at 2.90 Å and 2 Nb at 3.08 Å", "Mn": "4 B at 2.09 Å, 6 Mn (4 at 2.46 and 2 at 3.08 Å) and 4 Nb at 2.90 Å", "B": "6 Mn at 2.09 Å and 3 Nb at 2.84 Å"}, "lowest_mixture_of_other_formulas": [{"formula": "MnB", "space_group": "Pnma", "share_of_atoms": 0.333, "formation_energy_eV_per_atom": -0.468, "structure_is_from": "the Materials Project"}, {"formula": "NbB", "space_group": "Cmcm", "share_of_atoms": 0.333, "formation_energy_eV_per_atom": -0.851, "structure_is_from": "the Materials Project"}, {"formula": "Mn", "share_of_atoms": 0.333}], "energy_above_that_mixture_meV_per_atom": 217}, "notes_on_the_results": {"notes": ["The magnetic order is undecided, since the lowest states are too close to rank with confidence."]}, "run_times": {"relaxation_and_ground_state": ["The learned potential PET-OMat, first guess at the structure, which DFT may not use (6 atoms): 8 s on 4 vCPUs (AMD EPYC).", "r²SCAN single point, 11 runs: from 5 s (6 atoms, 200 k-points, spin-polarised) to 15 s (24 atoms, 50 k-points, spin-polarised) on 4 vCPUs (AMD EPYC), summing to 1.7 min.", "r²SCAN single point, 9 runs (spin-polarised): from 7 s (12 atoms, 416 k-points, light settings) to 25 s (24 atoms, 400 k-points) on 16 vCPUs (AMD EPYC), summing to 1.8 min.", "r²SCAN relaxation (6 atoms, 768 k-points, spin-polarised, 8 steps): 23 s on 4 vCPUs (AMD EPYC).", "r²SCAN relaxation, 6 runs (spin-polarised): from 11 s (6 atoms, 1,600 k-points, 7 steps) to 45 s (12 atoms, 360 k-points, 9 steps) on 16 vCPUs (AMD EPYC), summing to 2.2 min.", "r²SCAN single point (12 atoms, 512 k-points, spin-polarised, light settings): 19 s on 16 vCPUs (AMD EPYC).", "r²SCAN single point (6 atoms, 768 k-points, spin-polarised, light settings): 18 s on 4 vCPUs (AMD EPYC).", "r²SCAN single point with band energies (6 atoms, 1,600 k-points, bands at 282 k-points, spin-polarised): 9 s on 16 vCPUs (AMD EPYC).", "Together these used 83 vCPU-minutes."]}}